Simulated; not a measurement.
{"formula": "ScZnIn2", "space_group": "P4/mmm", "property": "core-level binding energy in X-ray photoemission", "of": {"line": "In 3d5/2"}, "method": {"name": "HSE06 without the valence electrons' spin–orbit coupling, with a core electron lifted to the Fermi level on one atom in a supercell of 32 atoms, and the valence electrons relaxed (ΔSCF)", "program": "dft", "known_error": "In our tests without moments, this calculation in HSE06 put 15 measured lines of elements past Ti too low by 0.4 to 2.8 eV, so only differences between one element's crystals should be set against measurements."}, "notes": ["The energies are the calculation's own, with no measured line to set their scale. In the supercell, the DFT code's search for a lower state of the electrons was off. Satellites, vibrations and surfaces are left out."], "structure": {"cell": {"a": 4.347, "c": 4.287}, "sites": [["Sc", "1a", 0, 0, 0], ["Zn", "1c", 0.5, 0.5, 0], ["In", "2e", 0, 0.5, 0.5]], "relaxed_in": "r²SCAN", "starting_structure": "a calculated one from the Alexandria database"}, "values": {"binding_energy_from_the_fermi_level_eV": 441.27, "counted_from": "the Fermi level"}, "ground_state": {"method": "r²SCAN", "program": "dft", "energy_above_hull_meV_per_atom": 0, "magnetic_order": "none"}, "repeats": [{"of": "a core-hole calculation", "report": ["It gave no result. It was stopped before it finished."]}], "notes_on_the_results": {"notes": ["The same calculation in plain r²SCAN gives 443.63 eV. Part of that difference is the core's own, and alike in all of the element's crystals."]}, "run_times": {"this_property": ["HSE06 single point (4 atoms, 288 k-points): 12 s on 16 vCPUs (AMD EPYC).", "HSE06 ΔSCF core-level binding energy from a ground state and a spin-polarised core-hole run (32 atoms, 36 k-points): 22 min on 32 vCPUs (Intel Xeon).", "r²SCAN single point (4 atoms, 288 k-points): 6 s on 4 vCPUs (AMD EPYC).", "r²SCAN ΔSCF core-level binding energy from a ground state and a spin-polarised core-hole run (32 atoms, 36 k-points): 82 s on 16 vCPUs (Intel Xeon).", "Together these used 12 vCPU-hours."]}}